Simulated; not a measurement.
{"formula": "BaGd2Te4", "space_group": "Pnma", "property": "a calculation that gave no result", "of": {"calculation": "magnetocrystalline anisotropy", "settings": {"functional": "r2SCAN", "self-consistent": true}}, "method": {"name": "magnetocrystalline anisotropy, for the crystal as relaxed in r²SCAN+rVV10", "program": "dft"}, "notes": ["The remaining notes are on the crystal's structure and ground state.", "Without spin–orbit coupling, a narrow gap in r²SCAN+rVV10 of a compound of Sb, Te, Hg or Tl can be too wide as well as too narrow.", "With spin–orbit coupling a gap in r²SCAN+rVV10 is usually too narrow, so it needn't be nearer the real one than the gap without.", "r²SCAN+rVV10 can choose the wrong magnetic order, or give one to a crystal that really has none."], "caution": "The crystal's structure or ground state is in some doubt; see the notes after the results.", "structure": {"cell": {"a": 13.74, "b": 4.492, "c": 16.298}, "sites": [["Ba", "4c", 0.2396, 0.25, 0.1683], ["Gd", "4c", 0.0616, 0.25, 0.3908], ["Gd", "4c", 0.081, 0.25, 0.9031], ["Te", "4c", 0.0901, 0.25, 0.5777], ["Te", "4c", 0.2944, 0.25, 0.8355], ["Te", "4c", 0.3708, 0.25, 0.5288], ["Te", "4c", 0.4742, 0.25, 0.2838]], "relaxed_in": "r²SCAN+rVV10", "starting_structure": "a measured one from the Crystallography Open Database"}, "ground_state": {"method": "r²SCAN+rVV10", "program": "dft", "energy_above_hull_meV_per_atom": 0, "magnetic_order": "antiferromagnetic", "kind_of_order_is_decided_in_this_method": false}, "notes_on_the_results": {"notes": ["The anisotropy is not settled, since the spins' response to spin–orbit coupling comes out unstable. An unstable response may be the method's fault, or the calculated collinear order may be no minimum.", "The remaining notes are on the crystal's structure and ground state.", "The magnetic order is undecided, since the lowest states are too close to rank with confidence.", "The gap depends on the order: in r²SCAN+rVV10 and on the same k-points, another state, with a net moment of 3.5 μB per formula unit, has a gap that is 0.06 eV narrower.", "The ground state's band edges weren't searched for again with spin–orbit coupling, so its gap with that may be too wide."]}, "run_times": {"this_calculation": ["r²SCAN single point with force-theorem magnetic anisotropy, stopped by an error, 3 runs (28 atoms, 12 k-points, spin-polarised): 10 to 15 min each on 16 vCPUs (AMD EPYC), summing to 36 min."]}}